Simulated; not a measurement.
{"formula": "Rb2BaPb2S4", "space_group": "C2/m", "property": "band gap", "method": {"name": "HSE06, without phonons or spin–orbit coupling, but for the values that name the coupling", "program": "dft", "known_error": "In our tests on 56 compounds of Tl, Pb or Bi, HSE06 without spin–orbit coupling missed the measured gap by 0.5 eV on average, and was usually too wide."}, "notes": ["HSE06's band edges were sought on its k-mesh, at points where the ground state's bands lie at or near their edges, and where its own levels pointed to a narrower gap. So a place that symmetry doesn't fix is usually taken from those bands, and is only rough.", "The change that spin–orbit coupling makes to the gap is from HSE06 made self-consistent with it.", "In our tests on 16 gaps under 4 eV, HSE06 with the coupling was 0.2 eV narrower than measured on average, and it can be 1 eV narrower in an ionic crystal.", "Coordinates of k are in the reciprocal axes of the conventional cell."], "structure": {"cell": {"a": 18.451, "b": 4.222, "c": 8.503, "beta": 118.49}, "sites": [["Rb", "4i", 0.1138, 0, 0.5411], ["Ba", "2a", 0, 0, 0], ["Pb", "4i", 0.3093, 0, 0.9513], ["S", "4i", 0.1893, 0, 0.2515], ["S", "4i", 0.4585, 0, 0.2215]], "relaxed_in": "r²SCAN+rVV10", "starting_structure": "a calculated one from the Alexandria database"}, "values": {"band_gap_eV": 1.86, "gap_type": "indirect, but nearly direct", "valence_top_at": "near k = (0, 0.09, 0)", "conduction_bottom_at": "Γ", "least_direct_gap_eV": 1.88, "least_direct_gap_at": "Γ", "band_gap_with_spin_orbit_eV": 1.71, "least_direct_gap_with_spin_orbit_eV": 1.73}, "ground_state": {"method": "r²SCAN+rVV10", "program": "dft", "energy_above_hull_meV_per_atom": 45, "band_gap_eV": 1.53, "band_gap_with_spin_orbit_eV": 1.38, "magnetic_order": "none"}, "notes_on_the_results": {"notes": ["At their nearest, the two edges' k-points lie 0.14 Å⁻¹ apart."]}, "run_times": {"this_property": ["HSE06 single point with band energies, 2 runs (9 atoms): 11 s (15 k-points, bands at 2 k-points) and 17 s (36 k-points, bands at 3 k-points) on 16 vCPUs (Intel Xeon).", "HSE06+SOC single point with band energies (9 atoms, 15 k-points, bands at 2 k-points): 41 s on 16 vCPUs (Intel Xeon).", "Together these used 18 vCPU-minutes."]}}